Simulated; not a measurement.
{"formula": "Sr2CaO3", "space_group": "P-3m1", "property": "point defect", "of": {"defect": "interstitial H"}, "method": {"name": "HSE06 supercell at one k-point, with the atoms held where r²SCAN left them after a search in PBEsol, and corrected for its size", "program": "VASP 6.6.1, with our DFT code for the band gap and the permittivities, and pydefect 0.10.1 for the correction", "known_error": "Hydrogen's levels were 0.09 eV from measured ones on average in eight semiconductors, though in wide gaps it came out deep where a shallow state is also seen."}, "notes": ["Charges from +1 to −1 were calculated, in a supercell of 54 atoms whose images lie 10.7 Å apart. There, at one mean-value k-point, away from Γ, VASP relaxed twelve defect structures with PBEsol, and then, with r²SCAN, the best at each charge that the defect held. A relaxation stops, often at its first step in the second functional, once it is predicted to gain under 4 meV more in the first or 8 meV in the second, and that gain is counted. One that runs out of steps may have up to 50 meV left. The size correction (after Kumagai and Oba) uses a static permittivity of 16.2 to 16.4 by axis.", "Only its likeliest places were calculated, so a lower one may have been missed. Only the nearest neighbours are listed, so longer bonds may be left out.", "The remaining notes are on the crystal's structure and ground state.", "The gap in r²SCAN is typically 20 to 30% too narrow, by our tests."], "caution": "Some of these results are doubtful; see the notes after them.", "structure": {"cell": {"a": 3.561, "c": 8.746}, "sites": [["Sr", "2d", "1/3", "2/3", 0.327], ["Ca", "1a", 0, 0, 0], ["O", "1b", 0, 0, 0.5], ["O", "2d", "1/3", "2/3", 0.8459]], "relaxed_in": "r²SCAN", "starting_structure": "a calculated one from the Open Quantum Materials Database"}, "values": {"host_band_gap_eV": 4.87, "stable_charges": [1, -1], "transition_levels": [{"charges": "+1/-1", "above_valence_band_eV": 3.57, "below_conduction_band_eV": 1.3}]}, "ground_state": {"method": "r²SCAN", "program": "our DFT code", "energy_above_hull_meV_per_atom": 25, "magnetic_order": "none"}, "notes_on_the_results": {"notes": ["VASP then ran HSE06 on four of the defect's structures and on the perfect cell, with the atoms held. Those are the states that were stable in r²SCAN or might become so, and the hybrid hasn't tested any other charge. The valence-band top is the perfect cell's highest level, moved by r²SCAN's step from its k-point to the true top, and the gap of 4.9 eV is HSE06's by our DFT code.", "As the Fermi level rises through the gap, the defect's charge goes from +1 to −1. (+1/−1) lies 3.57 eV above the valence-band top and 1.30 eV below the conduction-band bottom. It takes more than one electron at once (negative U), and there the charge 0 lies 1.28 eV higher by a hydrogen-like estimate.", "Counting from the valence-band top, the study from r²SCAN's energies, in the same gap, has (+1/−1) at 3.47 eV.", "At a charge of +1, it has 1 O at 0.96 Å. At a charge of −1, it has 1 Ca at 2.05 Å, 3 Sr at 2.16 Å and 4 O at 2.42 to 2.49 Å.", "HSE06 often makes so wide a gap too narrow, by a few tenths of an eV or, in the widest, by over 2 eV, so levels may lie further from one edge or both than is given, and one just inside the true gap may be missed."]}, "run_times": {"this_property": ["Our DFT code, r²SCAN single point (6 atoms, 144 k-points): 5 s on 4 vCPUs (AMD EPYC).", "Our DFT code, HSE06 single point with band energies (6 atoms, 81 k-points, bands at 1 k-point): 13 s on 16 vCPUs (AMD EPYC).", "Our DFT code, r²SCAN single point with band energies (6 atoms, 243 k-points, bands at 4 k-points): 5 s on 4 vCPUs (AMD EPYC).", "Our DFT code, r²SCAN DFPT Γ-point phonons, permittivity and Born charges with their ground state (6 atoms, 144 k-points, further k-points of its own for the field's response): 26 s on 4 vCPUs (AMD EPYC).", "pydefect, finite-size charge corrections, 17 runs: 2 to 3 s each on 4 vCPUs, summing to 41 s.", "Its runs, timed or not, include those on the perfect crystal, and the semilocal search for the defect's structures."]}}